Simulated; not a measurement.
{"formula": "EuNpO3", "space_group": "Pnma", "property": "Bader charges", "method": {"name": "r²SCAN+U (U = 1 eV on Np), with Bader's analysis of the density", "program": "our DFT code", "known_error": "In our tests on over 100 crystals, our DFT code's and VASP's mean charges of an element differed by 0.01 e in the median, and by about 0.3 e at most, in perchlorates, where our DFT code's match a calculation with all the electrons."}, "notes": ["A Bader charge is not an oxidation state: in a salt it's usually smaller, and in an alloy it also counts how the atoms share the space.", "Our own script averages the atoms' charges, and gives any maximum of the density on a bond between two like atoms of a non-metal or metalloid to those atoms.", "The values leave out spin–orbit coupling.", "The remaining notes are on the crystal's structure and ground state.", "r²SCAN can make the volume of a compound of divalent Eu 5% too small.", "The ground state's moments on neptunium are the spins alone, without the orbital moments that spin–orbit coupling brings. The real moments on neptunium, and their order, may be quite different, or they may vanish.", "r²SCAN puts europium's filled 4f states too high, so the real gap may be much wider than r²SCAN's.", "The ground state's two gaps alone don't show whether spin–orbit coupling has inverted the bands.", "With spin–orbit coupling a gap in r²SCAN+U is usually too narrow, unless the bands are inverted, so it needn't be nearer the real one than the gap without.", "r²SCAN+U can choose the wrong magnetic order, or give one to a crystal that really has none."], "values": {"mean_charges_e": {"Eu": 1.64, "Np": 2.41, "O": -1.35}, "mean_basin_volumes_Å3": {"Eu": 18.1, "Np": 16.6, "O": 14.5}}, "structure": {"cell": {"a": 6.144, "b": 8.565, "c": 5.947}, "sites": [["Eu", "4c", 0.0513, 0.25, 0.4826], ["Np", "4a", 0, 0, 0], ["O", "4c", 0.4467, 0.25, 0.6232], ["O", "8d", 0.1994, 0.5668, 0.6975]], "relaxed_in": "r²SCAN+U (U = 1 eV on Np)", "starting_structure": "a calculated one from the Materials Project"}, "ground_state": {"method": "r²SCAN+U", "program": "our DFT code", "energy_above_hull_meV_per_atom": 22, "magnetic_order": "ferromagnetic"}, "run_times": {"this_property": ["Our DFT code, r²SCAN+U single point with Bader charges (20 atoms, 144 k-points, spin-polarised): 2.3 min on 16 vCPUs (Intel Xeon)."]}}